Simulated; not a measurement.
{"formula": "BaAl2O(BO3)2", "space_group": "R32", "property": "point defect", "of": {"defect": "Ba vacancy"}, "method": {"name": "r²SCAN supercell at one k-point, searched from several starting structures in PBEsol, corrected for its size, and set against HSE06's band edges", "program": "VASP 6.6.1, with our DFT code for the band edges and the permittivity, and pydefect 0.10.1 for the correction", "known_error": "This sort of defect wasn't checked systematically, but donors' levels deeper than 0.1 eV were 0.4 eV from measured ones on average, and anion vacancies' 0.6 eV, and localised holes were up to 0.8 eV too deep; formation energies were 0.5 eV off for Schottky and Frenkel pairs, nearly all in halides, and a like calculation of neutral oxygen vacancies was 0.8 eV off."}, "notes": ["Charges from +2 to −2 were calculated, in a supercell of 48 atoms whose images lie 10.0 Å apart. There, at one mean-value k-point, away from Γ, VASP relaxed 14 defect structures with PBEsol, and then, with r²SCAN, the best at each charge that the defect held. A relaxation stops, often at its first step in the second functional, once it is predicted to gain under 4 meV more in the first or 8 meV in the second, and that gain is counted. One that runs out of steps may have up to 50 meV left. The size correction (after Kumagai and Oba) uses a static permittivity of 4.9 to 6.2 by axis.", "The remaining notes are on the crystal's structure and ground state.", "The gap in r²SCAN is typically 20 to 30% too narrow, by our tests."], "caution": "Some of these results are doubtful; see the notes after them.", "values": {"host_band_gap_eV": 6.39, "stable_charges": [0, -1, -2], "further_charges_may_be_stable": true, "transition_levels": [{"charges": "0/-1", "above_valence_band_eV": null, "below_conduction_band_eV": null}, {"charges": "-1/-2", "above_valence_band_eV": 2.44, "below_conduction_band_eV": 3.95, "kind": "hole localised at the defect"}], "formation_energy_with_fermi_level_at_valence_band_top_eV": {"0": null, "-1": 5.92, "-2": 8.36}, "formation_energy_with_fermi_level_in_mid_gap_eV": 1.98, "growth_for_these_energies": {"favours_the_defect": "most", "chemical_potentials_from_elements_at_0_K_eV": {"Ba": -5.92}, "in_equilibrium_with": ["the phases into which the crystal would decompose, in its place", "O₂ gas at 1000 K and 1 bar", "solid Al₂O₃ from the Materials Project", "solid Ba₇Al₆₄O₁₀₃ from the Materials Project"]}, "opposite_growth": {"chemical_potentials_from_elements_at_0_K_eV": {"Ba": -2.66}, "in_equilibrium_with": ["the phases into which the crystal would decompose, in its place", "solid Al₂O₃ from the Materials Project", "solid Ba₇Al₆₄O₁₀₃ from the Materials Project", "solid Ba₆Al₄(B₆O₁₃)(B₆O₁₄)(BO₃)₂", "solid B₆O from the Materials Project"], "adds_to_formation_energy_eV": 3.26}, "unpaired_electrons": {"-1": 1, "-2": 0}, "capture_of_a_carrier": {"charge_before": -1, "captures": "electron", "zero_phonon_line_eV": 3.95, "relaxation_energy_eV": 1.21, "mean_phonon_energy_meV": 99, "huang_rhys_factor": null, "classical_barrier_to_nonradiative_capture_eV": 1.55, "emission_peak_if_radiative_eV": 2.74, "emission_width_at_300_K_eV": 0.83}}, "structure": {"cell": {"a": 5.022, "c": 24.519}, "sites": [["Ba", "3a", 0, 0, 0], ["Al", "6c", 0, 0, 0.4315], ["B", "6c", 0, 0, 0.2632], ["O", "3b", 0, 0, 0.5], ["O", "18f", 0.0269, 0.5748, 0.9328]], "relaxed_in": "r²SCAN", "starting_structure": "a calculated one from the Materials Project"}, "ground_state": {"method": "r²SCAN", "program": "our DFT code", "energy_above_hull_meV_per_atom": 18, "magnetic_order": "none"}, "notes_on_the_results": {"notes": ["Aligned by the mean electrostatic potential, HSE06's valence-band top lies 0.82 eV below r²SCAN's, and its conduction-band bottom 0.31 eV above r²SCAN's, whose gap is 5.26 eV with the supercell's settings. Unless it is said below, a deep level stays put while those edges move, so its depth changes by that edge's shift.", "The level (0/−1) isn't given: a further hole may well be held like the one before it, but this method can't show how deeply. At the level (−1/−2) the hole is localised on a single O (one with 1 Al, 1 B and 1 Ba neighbours). Its energy is taken from the orbital that it empties, in the distorted cell with that orbital filled, since r²SCAN would spread it out, and moves with the valence-band top from r²SCAN to HSE06. It isn't known whether the defect can turn positive.", "At a charge of −2, its 12 nearest O (at first 2.75 to 3.27 Å away) move about 0.1 Å outwards. At a charge of −1 the defect has the localised hole. 72% of its orbital is on one O, with 22% in all on two more O nearby. The first O's bond to B, of 1.35 Å, lengthens by 0.05 Å, its bond to Al, of 1.73 Å, lengthens by 0.13 Å, and its bond to Ba, of 3.26 Å, lengthens by 0.21 Å.", "These energies put the crystal 18 meV per atom above its competing phases of other formulas, which is within the functional's error, so it is taken as level with them, which narrows the chemical potentials' range or fixes them.", "At a charge of −1 the defect can capture an electron from the conduction-band bottom, which frees 3.95 eV. The atoms then move, by 4.1 amu^½ Å in mass-weighted distance, and give 1.21 eV to phonons, so the emission peaks at 2.74 eV. Of that relaxation, 0.31 eV is the correction for the cell's size, mostly for the ions' polarisation beyond it. The motion and its forces are only those within the cell. By the forces that set off that motion, the phonons' mean energy is 99 meV, and so the Huang–Rhys factor is 12. That makes the band 0.81 eV wide at half its height in the cold, and 0.83 eV at 300 K. The two states' parabolas cross 1.6 eV up, which is the classical barrier to capture without light. Any error in HSE06's gap passes into these energies. Stiff modes rule the phonons' mean energy, and far softer ones the atoms' motion, so that Huang–Rhys factor can't be trusted. The electron is taken from its band's edge, though by this method it first traps itself in this crystal, by perhaps 0.16 eV, which would lower the zero-phonon line by as much. In our tests in GaN, this method's emission peaks were 0.15 to 0.9 eV too low.", "At a charge of +2 and 0 at least one starting structure didn't settle, or rearranged the whole cell, and is left out. At a charge of 0 or above, the vacancy's holes can bond the anions around it in many ways. So further starting structures brought those anions together, or moved one towards the empty site. The most promising new structures, if any, were also relaxed in r²SCAN, and count where it finds them clearly lower. A still lower one isn't ruled out.", "By this method a hole also traps itself in the perfect crystal, by 1.17 eV, so no more than the rest of its depth binds it to the defect.", "These numbers aren't settled, and are only for information. With the Fermi level at the valence-band top, the formation energy came out at 5.67 eV or less at a charge of 0. A bound isn't a run's energy, but that of the next charge with a weakly bound carrier added.", "O₂ is taken as no richer than at 1000 K and 1 bar, and all else is at 0 K. With the Fermi level less than 2.20 eV below the conduction-band bottom its energy is below zero, so it would form until it had pushed the Fermi level back.", "The size correction reaches 2.4 eV, so the energy at a charge of −2 is less sure. HSE06 often makes so wide a gap too narrow, by a few tenths of an eV or, in the widest, by over 2 eV, so levels may lie further from one edge or both than is given, and one just inside the true gap may be missed. The edges' error also passes into the formation energies of charged states, and of those with a shallow or localised carrier."]}, "run_times": {"this_property": ["Our DFT code, r²SCAN single point (12 atoms, 64 k-points): 7 s on 4 vCPUs (AMD EPYC).", "Our DFT code, HSE06 single point with band energies (12 atoms, 32 k-points, bands at 1 k-point): 22 s on 16 vCPUs (AMD EPYC).", "Our DFT code, r²SCAN single point with band energies (12 atoms, 108 k-points, bands at 4 k-points): 10 s on 4 vCPUs (AMD EPYC).", "Our DFT code, r²SCAN DFPT Γ-point phonons, permittivity and Born charges with their ground state (12 atoms, 64 k-points, further k-points of its own for the field's response): 19 s on 16 vCPUs (AMD EPYC).", "pydefect, finite-size charge corrections, 15 runs: 2 to 4 s each on 4 vCPUs, summing to 39 s.", "Its runs, timed or not, include those on the perfect crystal, and any on an element, but not those behind its hull of competing phases."]}}